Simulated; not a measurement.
{"formula": "La3ZnN", "space_group": "R-3c", "property": "surface energy and work function", "of": {"face": "(0 0 0 1)", "terminations": ["La3Zn, with N at 1.46 Å beneath it as cut", "N, with La3Zn at 1.46 Å beneath it as cut"]}, "method": {"name": "r²SCAN+rVV10 on a slab", "program": "dft", "known_error": "In our r²SCAN tests, work functions were 0.2 eV too low on average and up to 0.7 (37 faces of 16 crystals), and five elements' mean surface energies within 21% of measurement; compounds' are untested."}, "notes": ["The surface stress is rough: in our test on one face of a metal, it went from 0.8 to 1.9 N/m with the mesh and the thickness.", "The cut breaks 13.7 La–La (3.60 Å), 13.7 La–Zn (3.60 Å) and 6.9 La–N (2.57 Å) bonds per nm², for the two new faces together.", "The slab's two sides differ, so its energy and stress are their means, and any pair of numbers is in the order of the terminations.", "The slab is bare and stoichiometric. A learned potential (PET-OMat) chose its cut and starting positions, from which r²SCAN+rVV10 relaxed it, with its middle held. A reconstruction may have been missed, and no other thickness was tried."], "structure": {"cell": {"a": 7.103, "c": 17.505}, "sites": [["La", "18e", 0.4289, 0, 0.25], ["Zn", "6a", 0, 0, 0.25], ["N", "6b", 0, 0, 0]], "relaxed_in": "r²SCAN+rVV10", "starting_structure": "a calculated one from the Alexandria database", "slab": {"atoms": 30, "thickness_A": 17.5, "surface_cell": {"a": 7.1, "b": 7.1, "gamma": 120.0}}}, "values": {"mean_surface_energy_J_per_m2": 1.18, "work_function_eV": [3.14, 3.16], "mean_tensile_surface_stress_averaged_over_directions_N_per_m": 0.7, "outer_atoms_move_out_from_slab_middle_A": [{"La": 0.06, "Zn": -0.38}, {"N": -0.73}]}, "ground_state": {"method": "r²SCAN+rVV10", "program": "dft", "energy_above_hull_meV_per_atom": 0, "magnetic_order": "none"}, "notes_on_the_results": {"notes": ["Another cut of this face gives 1.13 J/m²."]}, "run_times": {"this_property": ["The learned potential PET-OMat, first guess at the structure, which DFT may not use (10 atoms): 9 s on 4 vCPUs (AMD EPYC).", "The learned potential PET-OMat, screening and relaxations of candidate slabs, 3 runs (at most 112 atoms): from 35 s (1 face) to 6.5 min (13 faces) on 16 vCPUs, summing to 8.4 min.", "r²SCAN+rVV10 relaxation in a fixed cell, 6 runs (cell with vacuum): from 81 s (30 atoms, 36 k-points, 5 steps) to 9.6 min (60 atoms, 18 k-points, 8 steps) on 16 vCPUs, summing to 27 min.", "r²SCAN+rVV10 single point, 12 runs: from 19 s (10 atoms, 768 k-points) to 5.7 min (60 atoms, 40 k-points, cell with vacuum) on 16 vCPUs, summing to 24 min.", "Together these used 16 vCPU-hours.", "These runs were for 6 cuts of its faces together."]}}